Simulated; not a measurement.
{"material": "amorphous Si₀.₆La₀.₄O₁.₈ on Si", "family": "amorphous insulators on silicon, germanium and other cubic channels", "design": {"channel": "Si", "host": "Si", "guest": "La", "share": 0.4, "nitrogen": 0}, "what": "one periodic stack of amorphous Si₀.₆La₀.₄O₁.₈ and Si(001), with two interfaces", "formula": "La16O88Si112", "method": "A stack is periodic, with two abrupt interfaces on Si(001), and has no native oxide, interlayer, hydrogen or fixed charge. The insulator has just enough extra anions to take the electrons of the faces' cut bonds. The insulator was melted and quenched between the faces by the learned potential PET-MAD, with every mass set to 25 u, under restraints that keep the channel whole, its back bonds free of anions, the anions apart and the film unpolarised. Then r²SCAN relaxed it for up to about eight steps at one k-point, with the channel's inner planes held, and lined up the two sides by the potentials at their atoms. The insulator's edges are medians over 6 cells of the glass alone, which PET-MAD quenched and r²SCAN relaxed. They are from PBE0 with 1/ε∞ of exact exchange, in one snapshot of PET-MAD's zero-point and 300 K vibrations. The channel's edges are HSE06's at r²SCAN's lattice, with the valence edge raised as spin–orbit coupling raises r²SCAN's. The code is our DFT code, but for the channel's lattice and spin–orbit shift and the glass's ε∞, which are VASP's.", "check_against_measurements": {"summary": "This method failed its check, against internal photoemission from one group on 12 channels and photoemission from seven groups on silicon. Between channels, a change in the insulator's conduction edge over the channel's valence edge was 0.68 eV off (root mean square), where 0.5 was allowed and predicting no change gives 0.70. A change of insulator was 0.69 eV off for electrons, against 0.64, and 0.87 for holes, against 0.92. Without silica, both were about twice as far off as predicting no change. Against internal photoemission, the conduction edges of insulators other than silica lay 0.5 eV too low on silicon, on average, and 0.5 eV too high on germanium. Barriers for holes were 0.7 eV too high on average, and Al₂O₃'s and HfO₂'s on silicon 0.9 to 2.3 eV too high. Nine of the alloy channels weren't compared, SiGe among them. The channel's gap, which the barrier for electrons subtracts, is unchecked, as are the density, the permittivity and the bonds.", "properties": {}}, "caveats": ["The potential feels no long-range field, and it sets where the ions near the interface end up, and so the interface's dipole. Melting eight pairs again in r²SCAN moved their mean barriers by up to 0.7 eV, and the standard errors leave that out.", "A stack has a gap if r²SCAN gives it over 0.3 eV at its one k-point. The others are averaged in, and the mean is unsound if they are the majority.", "By our own rule, a cell is partly crystallised if its cations' strongest Bragg peak is over half a perfect crystal's. Glassy ones have 0.15 to 0.4 of it, and some lie between.", "The hybrid's gaps of these glasses can miss those of real films by about 2 eV either way. Silica's is 9.9 eV against a measured 8.9 (Afanas'ev and Stesmans, 2000)."], "against_photoemission": "This very pair wasn't compared. In the check's Si₀.₆Hf₀.₄O₂ on Si, the insulator's conduction edge over the channel's valence edge is 0.28 eV above one group's measured value, and the barrier for holes is 1.22 eV above one group's measured value. In the check's SiO₂ on Si, the insulator's conduction edge over the channel's valence edge is 0.11 eV below the median of 3 series of measurements (whose values span 0.2 eV), and the barrier for holes is 1.13 eV above the median of 5 series of measurements (whose values span 0.5 eV). This design may miss by another amount.", "this_stack": {"electron_barrier_ev": 2.326, "hole_barrier_ev": 3.911, "r2scan_gap_at_one_k_point_ev": 1.285}, "mean_of_all_stacks": {"electron_barrier_ev": 2.479, "hole_barrier_ev": 3.758, "percent_with_a_gap": 90.0}, "partly_crystallised": false, "strongest_bragg_peak_of_the_cations": 0.238, "mean_atom_of_the_channel_faces": {"bonds_to_insulator_anions": 2.062, "bonds_to_insulator_cations": 0.0, "bonds_along_the_face": 0.0, "share_with_under_four_bonds": 0.0}, "largest_force_left_ev_angstrom": 0.062, "quench_ps": 14.4, "structure_from_learned_potential": {"lattice_angstrom": [[10.88, 0.0, 0.0], [0.0, 10.88, 0.0], [0.0, 0.0, 30.891]], "sites_fractional": [["Si", 0.0267, 0.0113, 0.4333], ["Si", 0.2205, 0.2311, 0.4361], ["Si", 0.9781, 0.4722, 0.4441], ["Si", 0.2826, 0.77, 0.4422], ["Si", 0.4894, 0.9829, 0.44], ["Si", 0.7739, 0.2633, 0.4387], ["Si", 0.53, 0.5113, 0.4418], ["Si", 0.7335, 0.7191, 0.4369], ["Si", 0.1176, 0.3759, 0.395], ["Si", 0.3799, 0.1289, 0.3983], ["Si", 0.1363, 0.8662, 0.395], ["Si", 0.382, 0.6202, 0.3992], ["Si", 0.6302, 0.3708, 0.3964], ["Si", 0.8792, 0.123, 0.3948], ["Si", 0.628, 0.8713, 0.3966], ["Si", 0.8801, 0.6156, 0.3964], ["Si", 0.9988, 0.2502, 0.3504], ["Si", 0.2549, 0.0016, 0.3525], ["Si", 0.0013, 0.7469, 0.3529], ["Si", 0.2503, 0.5017, 0.3539], ["Si", 0.5012, 0.2509, 0.3529], ["Si", 0.7495, 0.9996, 0.3526], ["Si", 0.4995, 0.7484, 0.3526], ["Si", 0.7513, 0.4981, 0.3517], ["Si", 0.125, 0.125, 0.3082], ["Si", 0.375, 0.375, 0.3082], ["Si", 0.125, 0.625, 0.3082], ["Si", 0.375, 0.875, 0.3082], ["Si", 0.625, 0.125, 0.3082], ["Si", 0.875, 0.375, 0.3082], ["Si", 0.625, 0.625, 0.3082], ["Si", 0.875, 0.875, 0.3082], ["Si", 0.0, 0.0, 0.2641], ["Si", 0.25, 0.25, 0.2641], ["Si", 0.0, 0.5, 0.2641], ["Si", 0.25, 0.75, 0.2641], ["Si", 0.5, 0.0, 0.2641], ["Si", 0.75, 0.25, 0.2641], ["Si", 0.5, 0.5, 0.2641], ["Si", 0.75, 0.75, 0.2641], ["Si", 0.125, 0.375, 0.2201], ["Si", 0.375, 0.125, 0.2201], ["Si", 0.125, 0.875, 0.2201], ["Si", 0.375, 0.625, 0.2201], ["Si", 0.625, 0.375, 0.2201], ["Si", 0.875, 0.125, 0.2201], ["Si", 0.625, 0.875, 0.2201], ["Si", 0.875, 0.625, 0.2201], ["Si", 0.0, 0.25, 0.1761], ["Si", 0.25, 0.0, 0.1761], ["Si", 0.0, 0.75, 0.1761], ["Si", 0.25, 0.5, 0.1761], ["Si", 0.5, 0.25, 0.1761], ["Si", 0.75, 0.0, 0.1761], ["Si", 0.5, 0.75, 0.1761], ["Si", 0.75, 0.5, 0.1761], ["Si", 0.125, 0.125, 0.1321], ["Si", 0.375, 0.375, 0.1321], ["Si", 0.125, 0.625, 0.1321], ["Si", 0.375, 0.875, 0.1321], ["Si", 0.625, 0.125, 0.1321], ["Si", 0.875, 0.375, 0.1321], ["Si", 0.625, 0.625, 0.1321], ["Si", 0.875, 0.875, 0.1321], ["Si", 0.0022, 0.0014, 0.0874], ["Si", 0.2502, 0.2492, 0.0871], ["Si", 0.994, 0.508, 0.0888], ["Si", 0.2551, 0.7507, 0.0863], ["Si", 0.4965, 0.9991, 0.0885], ["Si", 0.7481, 0.254, 0.09], ["Si", 0.501, 0.5035, 0.0851], ["Si", 0.7438, 0.7528, 0.0859], ["Si", 0.1242, 0.3841, 0.0476], ["Si", 0.3778, 0.1247, 0.0425], ["Si", 0.1322, 0.8824, 0.0424], ["Si", 0.3847, 0.6351, 0.0382], ["Si", 0.6341, 0.3777, 0.0429], ["Si", 0.8727, 0.1312, 0.0471], ["Si", 0.6058, 0.8697, 0.0423], ["Si", 0.8695, 0.6283, 0.041], ["Si", 0.9783, 0.2806, 0.0068], ["Si", 0.2714, 0.9883, 0.9948], ["Si", 0.0229, 0.7367, 0.0027], ["Si", 0.2276, 0.5251, 0.0024], ["Si", 0.529, 0.23, 0.0025], ["Si", 0.7234, 0.0213, 0.009], ["Si", 0.4708, 0.7745, 0.9788], ["Si", 0.772, 0.4796, 0.9939], ["O", 0.5636, 0.57, 0.7256], ["O", 0.4798, 0.807, 0.5861], ["O", 0.6762, 0.4331, 0.5411], ["O", 0.3818, 0.8844, 0.4558], ["La", 0.3332, 0.8962, 0.5425], ["O", 0.8451, 0.2826, 0.8517], ["O", 0.008, 0.1018, 0.9008], ["O", 0.6454, 0.1213, 0.561], ["La", 0.233, 0.8689, 0.7299], ["O", 0.4377, 0.5271, 0.5617], ["O", 0.2178, 0.0443, 0.9473], ["O", 0.9141, 0.3756, 0.6334], ["O", 0.7132, 0.5273, 0.9496], ["O", 0.0322, 0.5123, 0.4905], ["Si", 0.6008, 0.0175, 0.854], ["Si", 0.3287, 0.1502, 0.7204], ["Si", 0.1709, 0.781, 0.6198], ["Si", 0.8752, 0.8759, 0.5055], ["Si", 0.5223, 0.1785, 0.5846], ["La", 0.9942, 0.3881, 0.8943], ["Si", 0.5904, 0.21, 0.6864], ["O", 0.5278, 0.7759, 0.6788], ["La", 0.9718, 0.0343, 0.8334], ["O", 0.9759, 0.9461, 0.477], ["Si", 0.1424, 0.236, 0.5244], ["O", 0.0213, 0.7687, 0.6258], ["O", 0.961, 0.6055, 0.8936], ["O", 0.2014, 0.9153, 0.6008], ["O", 0.3757, 0.5501, 0.7942], ["O", 0.3406, 0.2503, 0.8175], ["O", 0.0256, 0.4555, 0.8258], ["O", 0.2273, 0.6824, 0.5849], ["O", 0.0563, 0.9378, 0.7642], ["La", 0.4197, 0.6162, 0.6312], ["O", 0.2573, 0.4854, 0.9518], ["Si", 0.5305, 0.4303, 0.5385], ["O", 0.1724, 0.3372, 0.563], ["O", 0.991, 0.7345, 0.7271], ["O", 0.2421, 0.7616, 0.8006], ["Si", 0.7148, 0.8827, 0.9298], ["O", 0.4691, 0.2875, 0.9601], ["O", 0.0826, 0.45, 0.7209], ["La", 0.2086, 0.1322, 0.6119], ["O", 0.4149, 0.6764, 0.9385], ["O", 0.6177, 0.5298, 0.6444], ["La", 0.2277, 0.5284, 0.5292], ["O", 0.6713, 0.7806, 0.7481], ["O", 0.9234, 0.593, 0.5856], ["O", 0.6327, 0.1566, 0.838], ["O", 0.6979, 0.9858, 0.8925], ["O", 0.6087, 0.3494, 0.7028], ["O", 0.6373, 0.9223, 0.8152], ["O", 0.4785, 0.1624, 0.7171], ["Si", 0.8349, 0.0955, 0.7201], ["Si", 0.3775, 0.6947, 0.8028], ["O", 0.9454, 0.8167, 0.546], ["Si", 0.7035, 0.2905, 0.8355], ["O", 0.7686, 0.9727, 0.5183], ["O", 0.7965, 0.7739, 0.9084], ["O", 0.2031, 0.1035, 0.5364], ["La", 0.4837, 0.3839, 0.7788], ["La", 0.4125, 0.2699, 0.8923], ["O", 0.0626, 0.2222, 0.9688], ["O", 0.8053, 0.7683, 0.4796], ["O", 0.8684, 0.9514, 0.71], ["O", 0.2347, 0.7549, 0.6661], ["La", 0.3008, 0.8737, 0.8824], ["O", 0.2789, 0.0606, 0.6837], ["O", 0.191, 0.2572, 0.9007], ["O", 0.7838, 0.7887, 0.6096], ["La", 0.6175, 0.899, 0.6239], ["O", 0.5456, 0.0279, 0.4879], ["Si", 0.5512, 0.7218, 0.7264], ["O", 0.4814, 0.4467, 0.4866], ["La", 0.607, 0.5967, 0.8887], ["La", 0.9331, 0.3384, 0.7723], ["O", 0.2814, 0.4773, 0.6677], ["Si", 0.6576, 0.4914, 0.6916], ["Si", 0.233, 0.1487, 0.8093], ["O", 0.4467, 0.7431, 0.8452], ["O", 0.1311, 0.1128, 0.4452], ["Si", 0.1223, 0.1499, 0.928], ["O", 0.4792, 0.2954, 0.5569], ["O", 0.6045, 0.3819, 0.8587], ["O", 0.7016, 0.1136, 0.6949], ["O", 0.9205, 0.2035, 0.6975], ["O", 0.2914, 0.0782, 0.7646], ["O", 0.2858, 0.2946, 0.7242], ["O", 0.4623, 0.0177, 0.8712], ["Si", 0.9107, 0.7401, 0.5896], ["O", 0.7884, 0.9481, 0.9683], ["O", 0.6278, 0.622, 0.4534], ["Si", 0.6715, 0.0812, 0.5111], ["O", 0.563, 0.2065, 0.635], ["O", 0.7197, 0.1948, 0.4823], ["O", 0.2097, 0.0334, 0.8419], ["O", 0.7969, 0.5039, 0.708], ["O", 0.9942, 0.1453, 0.6167], ["O", 0.8615, 0.3771, 0.4552], ["Si", 0.9456, 0.7478, 0.9077], ["Si", 0.318, 0.5768, 0.9152], ["O", 0.3657, 0.8851, 0.9718], ["O", 0.9966, 0.7903, 0.9542], ["O", 0.6304, 0.1244, 0.9872], ["O", 0.2477, 0.7242, 0.4904], ["O", 0.4263, 0.0679, 0.5876], ["O", 0.9976, 0.2438, 0.5159], ["O", 0.8579, 0.8431, 0.7905], ["O", 0.4315, 0.757, 0.7561], ["O", 0.1246, 0.2877, 0.6632], ["O", 0.1206, 0.6268, 0.993], ["La", 0.0616, 0.6564, 0.824], ["O", 0.7048, 0.6803, 0.827], ["Si", 0.7122, 0.8011, 0.7987], ["Si", 0.9783, 0.2525, 0.6508], ["Si", 0.1963, 0.3876, 0.6947], ["O", 0.848, 0.1245, 0.7703], ["O", 0.0128, 0.8287, 0.8699], ["O", 0.2211, 0.6553, 0.8869], ["Si", 0.9396, 0.8624, 0.7454], ["La", 0.9617, 0.5732, 0.6707], ["O", 0.0961, 0.2009, 0.799], ["La", 0.8857, 0.3966, 0.552], ["O", 0.4071, 0.4902, 0.8869], ["O", 0.5871, 0.8126, 0.9429], ["O", 0.7036, 0.3398, 0.7858], ["O", 0.8865, 0.3792, 0.9798], ["O", 0.231, 0.2956, 0.484]]}, "structure_after_r2scan": {"lattice_angstrom": [[10.88, 0.0, 0.0], [0.0, 10.88, 0.0], [0.0, 0.0, 30.891]], "sites_fractional": [["Si", 0.0275, 0.0092, 0.4338], ["Si", 0.2192, 0.2289, 0.4362], ["Si", 0.9759, 0.4713, 0.4443], ["Si", 0.2815, 0.7683, 0.4414], ["Si", 0.488, 0.9808, 0.4394], ["Si", 0.7726, 0.2634, 0.439], ["Si", 0.5288, 0.5104, 0.4417], ["Si", 0.7311, 0.7162, 0.4374], ["Si", 0.1165, 0.3744, 0.3955], ["Si", 0.3797, 0.1285, 0.3986], ["Si", 0.1358, 0.8656, 0.3947], ["Si", 0.381, 0.6185, 0.3991], ["Si", 0.6293, 0.3702, 0.3965], ["Si", 0.8785, 0.1214, 0.3959], ["Si", 0.6278, 0.8696, 0.397], ["Si", 0.8788, 0.6154, 0.3968], ["Si", 0.9976, 0.2487, 0.3507], ["Si", 0.2545, 0.0013, 0.3523], ["Si", 0.0002, 0.7465, 0.3527], ["Si", 0.2489, 0.5002, 0.3536], ["Si", 0.5007, 0.2504, 0.3526], ["Si", 0.7492, 0.9988, 0.3527], ["Si", 0.499, 0.7475, 0.3525], ["Si", 0.751, 0.4975, 0.3516], ["Si", 0.125, 0.125, 0.3082], ["Si", 0.375, 0.375, 0.3082], ["Si", 0.125, 0.625, 0.3082], ["Si", 0.375, 0.875, 0.3082], ["Si", 0.625, 0.125, 0.3082], ["Si", 0.875, 0.375, 0.3082], ["Si", 0.625, 0.625, 0.3082], ["Si", 0.875, 0.875, 0.3082], ["Si", 0.0, 0.0, 0.2641], ["Si", 0.25, 0.25, 0.2641], ["Si", 0.0, 0.5, 0.2641], ["Si", 0.25, 0.75, 0.2641], ["Si", 0.5, 0.0, 0.2641], ["Si", 0.75, 0.25, 0.2641], ["Si", 0.5, 0.5, 0.2641], ["Si", 0.75, 0.75, 0.2641], ["Si", 0.125, 0.375, 0.2201], ["Si", 0.375, 0.125, 0.2201], ["Si", 0.125, 0.875, 0.2201], ["Si", 0.375, 0.625, 0.2201], ["Si", 0.625, 0.375, 0.2201], ["Si", 0.875, 0.125, 0.2201], ["Si", 0.625, 0.875, 0.2201], ["Si", 0.875, 0.625, 0.2201], ["Si", 0.0, 0.25, 0.1761], ["Si", 0.25, 0.0, 0.1761], ["Si", 0.0, 0.75, 0.1761], ["Si", 0.25, 0.5, 0.1761], ["Si", 0.5, 0.25, 0.1761], ["Si", 0.75, 0.0, 0.1761], ["Si", 0.5, 0.75, 0.1761], ["Si", 0.75, 0.5, 0.1761], ["Si", 0.125, 0.125, 0.1321], ["Si", 0.375, 0.375, 0.1321], ["Si", 0.125, 0.625, 0.1321], ["Si", 0.375, 0.875, 0.1321], ["Si", 0.625, 0.125, 0.1321], ["Si", 0.875, 0.375, 0.1321], ["Si", 0.625, 0.625, 0.1321], ["Si", 0.875, 0.875, 0.1321], ["Si", 0.0007, 0.0028, 0.088], ["Si", 0.2488, 0.2497, 0.0879], ["Si", 0.9932, 0.5078, 0.0888], ["Si", 0.2537, 0.7512, 0.0866], ["Si", 0.4953, 0.9993, 0.089], ["Si", 0.7478, 0.2538, 0.0898], ["Si", 0.5001, 0.5036, 0.0857], ["Si", 0.7422, 0.7534, 0.0865], ["Si", 0.1216, 0.3807, 0.0477], ["Si", 0.3745, 0.1246, 0.0438], ["Si", 0.1281, 0.8827, 0.0434], ["Si", 0.3818, 0.6324, 0.0389], ["Si", 0.6292, 0.3766, 0.0435], ["Si", 0.8721, 0.1297, 0.0465], ["Si", 0.6047, 0.8694, 0.043], ["Si", 0.8651, 0.6281, 0.0417], ["Si", 0.9743, 0.2812, 0.0066], ["Si", 0.2688, 0.9876, 0.9974], ["Si", 0.0188, 0.7364, 0.0043], ["Si", 0.2231, 0.524, 0.0042], ["Si", 0.5246, 0.2274, 0.0034], ["Si", 0.7213, 0.0202, 0.0099], ["Si", 0.4682, 0.7741, 0.9815], ["Si", 0.7656, 0.4802, 0.9956], ["O", 0.5626, 0.5653, 0.7248], ["O", 0.4707, 0.802, 0.5853], ["O", 0.6723, 0.4293, 0.5406], ["O", 0.38, 0.883, 0.4555], ["La", 0.3303, 0.8938, 0.54], ["O", 0.8438, 0.2801, 0.8518], ["O", 0.0111, 0.0947, 0.9004], ["O", 0.644, 0.1152, 0.5603], ["La", 0.2355, 0.8604, 0.729], ["O", 0.4337, 0.5196, 0.5617], ["O", 0.212, 0.046, 0.9511], ["O", 0.9132, 0.3672, 0.6317], ["O", 0.7036, 0.5264, 0.9516], ["O", 0.0285, 0.5112, 0.4912], ["Si", 0.6019, 0.0135, 0.8535], ["Si", 0.3283, 0.1435, 0.7192], ["Si", 0.1656, 0.7747, 0.6181], ["Si", 0.8749, 0.8734, 0.5048], ["Si", 0.5211, 0.1729, 0.5836], ["La", 0.9939, 0.3845, 0.894], ["Si", 0.5906, 0.2045, 0.6856], ["O", 0.5219, 0.7725, 0.6788], ["La", 0.9732, 0.0288, 0.8329], ["O", 0.981, 0.9386, 0.4773], ["Si", 0.1409, 0.2344, 0.5244], ["O", 0.0162, 0.7648, 0.6259], ["O", 0.9575, 0.5992, 0.896], ["O", 0.1968, 0.9078, 0.5982], ["O", 0.3871, 0.5446, 0.7966], ["O", 0.3422, 0.2441, 0.8169], ["O", 0.0221, 0.4556, 0.8255], ["O", 0.2188, 0.6712, 0.5846], ["O", 0.0596, 0.9267, 0.7646], ["La", 0.4147, 0.612, 0.63], ["O", 0.2511, 0.4874, 0.9532], ["Si", 0.527, 0.4254, 0.5377], ["O", 0.171, 0.3343, 0.5633], ["O", 0.9882, 0.7269, 0.7262], ["O", 0.2429, 0.7507, 0.8003], ["Si", 0.7103, 0.8789, 0.9307], ["O", 0.4624, 0.2799, 0.9606], ["O", 0.0809, 0.4415, 0.7208], ["La", 0.2038, 0.1231, 0.6111], ["O", 0.4083, 0.6797, 0.9403], ["O", 0.6117, 0.5253, 0.6432], ["La", 0.229, 0.5219, 0.527], ["O", 0.6715, 0.7757, 0.7471], ["O", 0.9095, 0.5929, 0.5874], ["O", 0.6314, 0.155, 0.8398], ["O", 0.6983, 0.9779, 0.8919], ["O", 0.6071, 0.3445, 0.7017], ["O", 0.6385, 0.922, 0.8137], ["O", 0.4781, 0.157, 0.7162], ["Si", 0.8358, 0.0916, 0.72], ["Si", 0.3805, 0.6899, 0.8034], ["O", 0.9383, 0.8159, 0.5469], ["Si", 0.7023, 0.2884, 0.8356], ["O", 0.77, 0.9739, 0.5152], ["O", 0.79, 0.7649, 0.9118], ["O", 0.2026, 0.1017, 0.536], ["La", 0.4836, 0.3773, 0.7759], ["La", 0.4149, 0.2708, 0.8915], ["O", 0.0523, 0.2322, 0.9651], ["O", 0.8044, 0.7641, 0.48], ["O", 0.872, 0.9485, 0.71], ["O", 0.2308, 0.7526, 0.6646], ["La", 0.3061, 0.8718, 0.8839], ["O", 0.2786, 0.0534, 0.6827], ["O", 0.1941, 0.253, 0.901], ["O", 0.7779, 0.793, 0.6112], ["La", 0.6066, 0.8988, 0.6227], ["O", 0.5431, 0.0246, 0.4879], ["Si", 0.5505, 0.7171, 0.7257], ["O", 0.4765, 0.4449, 0.4862], ["La", 0.6042, 0.597, 0.8888], ["La", 0.9339, 0.3335, 0.7722], ["O", 0.2797, 0.4745, 0.6685], ["Si", 0.6545, 0.4869, 0.69], ["Si", 0.2344, 0.1425, 0.8086], ["O", 0.4464, 0.7416, 0.8462], ["O", 0.1303, 0.1112, 0.4471], ["Si", 0.1213, 0.1489, 0.9283], ["O", 0.4774, 0.2897, 0.5562], ["O", 0.6059, 0.3812, 0.8595], ["O", 0.7016, 0.1097, 0.6956], ["O", 0.9201, 0.2015, 0.6979], ["O", 0.2914, 0.0723, 0.7638], ["O", 0.2847, 0.2876, 0.7231], ["O", 0.4642, 0.013, 0.8716], ["Si", 0.902, 0.7407, 0.5905], ["O", 0.7835, 0.946, 0.969], ["O", 0.6263, 0.6199, 0.4554], ["Si", 0.6696, 0.0794, 0.5099], ["O", 0.5631, 0.1995, 0.6342], ["O", 0.7144, 0.1969, 0.4825], ["O", 0.2124, 0.0284, 0.8419], ["O", 0.794, 0.5003, 0.7061], ["O", 0.9923, 0.132, 0.6188], ["O", 0.8593, 0.3769, 0.4566], ["Si", 0.9393, 0.742, 0.9092], ["Si", 0.315, 0.5777, 0.9169], ["O", 0.3633, 0.8867, 0.9743], ["O", 0.9931, 0.7863, 0.9553], ["O", 0.6275, 0.1229, 0.9889], ["O", 0.2472, 0.7225, 0.4899], ["O", 0.4251, 0.0623, 0.5874], ["O", 0.9955, 0.2415, 0.517], ["O", 0.8582, 0.8388, 0.7898], ["O", 0.4338, 0.7522, 0.757], ["O", 0.1239, 0.2823, 0.662], ["O", 0.1177, 0.6274, 0.9964], ["La", 0.0601, 0.6563, 0.825], ["O", 0.7032, 0.6808, 0.8272], ["Si", 0.712, 0.7988, 0.7976], ["Si", 0.9771, 0.2455, 0.6502], ["Si", 0.1945, 0.3813, 0.694], ["O", 0.8492, 0.12, 0.7704], ["O", 0.0017, 0.8232, 0.8707], ["O", 0.2189, 0.6549, 0.8878], ["Si", 0.9408, 0.856, 0.7446], ["La", 0.96, 0.5669, 0.6693], ["O", 0.097, 0.1956, 0.7993], ["La", 0.882, 0.3981, 0.5503], ["O", 0.4066, 0.49, 0.8902], ["O", 0.5807, 0.814, 0.9441], ["O", 0.7012, 0.3352, 0.7857], ["O", 0.8799, 0.3809, 0.9821], ["O", 0.2285, 0.2956, 0.4841]]}, "definitions": "The barrier for holes is the channel's valence edge less the insulator's, and that for electrons is the insulator's conduction edge less the channel's. By our own rule, the glass's valence edge passes over one filled level for every 20 anions, which in oxides usually puts it 0.2 to 0.7 eV under the highest, and with nitrogen can put it further. Its conduction edge passes over up to as many empty levels that are spread over fewer than ten atoms.", "run_times": ["r²SCAN and HSE06 on the channel's crystal in our DFT code (8 atoms): 26 s on 16 vCPUs (Intel Xeon).", "melt, quench and vibrations of the glass with PET-MAD, 6 runs (112 atoms): 1,949 to 2,708 s each on 4 vCPUs (AMD EPYC).", "r²SCAN relaxation of the glass in our DFT code, 6 runs (112 atoms): 209 to 543 s each on 16 vCPUs (AMD EPYC).", "levels of the glass in our DFT code, once with HSE06 and twice with dielectric-dependent PBE0, 6 runs (112 atoms): 307 to 638 s each on 16 vCPUs (AMD EPYC).", "melt and quench of the insulator on the channel with PET-MAD, 10 runs (216 atoms): 477 to 1,360 s each on 16 vCPUs (AMD EPYC, Intel Xeon).", "r²SCAN relaxation of the stack in our DFT code, 10 runs (216 atoms): 111 to 256 s each on 16 vCPUs (AMD EPYC, Intel Xeon)."]}